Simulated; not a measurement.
{"formula": "ScMg3Zr2", "space_group": "C2/m", "property": "optical response and colour of a metal", "method": {"name": "r²SCAN", "program": "dft", "known_error": "In our tests on 21 metals, its reflectance near 633 nm missed the measured one by 4 percentage points in the median, but by 19 to 28 in copper, TiN and AuAl₂, and in an earlier test by 38 in VN."}, "notes": ["The spectrum is that of independent particles, without local fields or spin–orbit coupling. The free electrons' damping isn't calculated, but taken as 0.1 eV. The transitions between bands are smeared by 0.1 eV, and their lifetimes, which would smooth peaks and dips, are left out.", "A reflectance is a flat surface's at normal incidence, and the colour is that of its mirror reflection in daylight. They and ε are means over polarisations. The film is free-standing and has that mean ε, and the sunlight is AM1.5G. The sphere is far smaller than the wavelength, and a value for a range is a mean over photon energy.", "The lowest plasmon is taken as the first energy at which ε₁ rises through zero with an ε₂ under 2, or under 5 if that zero is sharp. The strongest peak of energy loss can lie far higher. Over 8 eV ε₁ often grazes zero, so the plasmon can be many eV wide, and another zero could have counted. Its energy hasn't been tested against measurement."], "structure": {"cell": {"a": 19.987, "b": 3.165, "c": 10.136, "beta": 120.62}, "sites": [["Sc", "4i", 0.1175, 0, 0.4945], ["Mg", "4i", 0.1111, 0, 0.9847], ["Mg", "4i", 0.4462, 0, 0.3199], ["Mg", "4i", 0.4465, 0, 0.822], ["Zr", "4i", 0.2212, 0, 0.3477], ["Zr", "4i", 0.2265, 0, 0.8524]], "relaxed_in": "r²SCAN", "starting_structure": "a calculated one from the Alexandria database"}, "values": {"unscreened_plasma_energy_of_free_electrons_eV": 2.7, "least_unscreened_plasma_energy_over_polarisations_eV": 2.29, "polarisation_of_plasmon_and_onset": "in the direction in which the crystal conducts best", "lowest_plasmon_eV": 13.07, "interband_onset_eV": null, "reflectance_percent": {"450 nm": 58, "550 nm": 61, "633 nm": 62, "650 nm": 62}, "permittivity_at_633_nm": {"ε1": -7.6, "ε2": 22}, "interband_ε2": {"0.5 eV": 92, "0.75 eV": 54, "1 eV": 46, "1.25 eV": 34, "1.5 eV": 30, "2 eV": 21, "3 eV": 13, "5 eV": 4.9}, "plasmonic_quality_−ε1/ε2_at_633_nm": 0.35, "colour_CIELAB": {"L*": 82, "a*": 0, "b*": 2, "C*": 2}, "sunlight_absorbed_by_an_opaque_piece_percent": 35, "daylight_through_a_10_nm_film_percent": 22, "width_of_hyperbolic_range_eV": 0.0, "absorption_of_a_small_sphere_in_water_um2_per_um3": {"400 to 700 nm": 16, "700 to 1350 nm": 4.4}, "mean_interband_ε2_from_800_to_2500_nm": 47}, "ground_state": {"method": "r²SCAN", "program": "dft", "energy_above_hull_meV_per_atom": 59, "magnetic_order": "none"}, "notes_on_the_results": {"notes": ["The free electrons' plasma energy is 2.70 eV (2.9 along b, 2.9 at 8° from c and 2.3 nearly perpendicular to the bc plane). The plasmon is given for light polarised in the direction in which the crystal conducts best. With the transitions between bands, the lowest plasmon lies at 13.07 eV, where that polarisation's ε₁ rises through zero and ε₂, with the free electrons' part, is 0.34.", "For light polarised in the direction in which the crystal conducts best, the ε₂ of the transitions between bands is already over 1 at 0.3 eV, the lowest energy that is looked at, so no onset is given. A clear window, in which it stays under 1 just above the plasmon, is looked for only where the plasmon lies under 5 eV.", "At 633 nm, depending on the polarisation, the reflectance runs from 60 to 64%, a contrast of 4 points.", "The absorption of a small sphere of it in water has no strong, clear peak between 0.5 and 5 eV, but rises to 108 μm² per μm³ by 5 eV. The sphere's plasmon needs ε₁ near −3.5 and a small ε₂.", "From 0.83 eV to 1.00 eV, ε₁ is negative for one polarisation and positive for another, and that is the widest of several such stretches. But to count as hyperbolic it has to be larger in size than ε₂ in both, and no such range is 0.05 eV wide. Within that stretch it comes nearest at 0.92 eV, where ε is −16 + 45i along b and 2.5 + 49i at 9° from a."]}, "run_times": {"this_property": ["r²SCAN single point with independent-particle optics (12 atoms, 225 k-points, 175 bands, k·p interpolation between the k-points): 57 s on 16 vCPUs (AMD EPYC)."]}}